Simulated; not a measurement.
{"formula": "TaRh4Pt2", "space_group": "P1", "property": "orbital make-up of the electronic states", "method": {"name": "r²SCAN, with Löwdin's projections of the states", "program": "our DFT code", "known_error": "In our tests on 61 crystals, our DFT code and VASP agreed within 0.05 eV on a centre and 1 point on a share nine times in ten, but another choice of orbitals often changes a share by 10 to 60% of itself, and typically moves a centre by 0.1 eV, or by 0.3 for an early metal's d and 0.7 for a metal's p."}, "notes": ["Our DFT code projects the states on free atoms' orbitals, made orthogonal by Löwdin's method, and our own script averages over energy, so counts and shares are approximate.", "A shell's centre is the mean energy of the middle 80% of its filled states, over all its element's atoms, and its marks are the means around their 10% and 90% points. Its count includes its share of the bonds, so a formally empty shell has one too.", "Energies are from the Fermi level, and states are counted down to −12 eV, or −17 for Ta 5d. A shell may have gaps between its marks, so its centre is a mean and needn't be a level. Weight in a distant band can pull a mark far out, and the centre too.", "Densities of states are of both spins, and are converged to about 5%, except beside narrow peaks and in dips. Those at the Fermi level are averaged over about 0.1 eV, so beside a steep edge they take in its tail.", "The rest of the states lies in shells that aren't named, such as most elements' outer s, or in no orbital, as between the atoms. Most metals' empty p shells aren't projected on, so their neighbours' counts and shares take in part of that weight.", "These states are calculated without spin–orbit coupling, which would split Pt 5d and Ta 5d."], "structure": {"cell": {"a": 5.481, "b": 6.134, "c": 7.273, "alpha": 65.07, "beta": 67.85, "gamma": 77.12}, "sites": [["Ta", "1a", 0, 0, 0], ["Ta", "1a", 0.3587, 0.7095, 0.4334], ["Rh", "1a", 0.066, 0.1408, 0.2931], ["Rh", "1a", 0.1357, 0.2909, 0.578], ["Rh", "1a", 0.2188, 0.4214, 0.8548], ["Rh", "1a", 0.4289, 0.866, 0.7102], ["Rh", "1a", 0.6424, 0.296, 0.5633], ["Rh", "1a", 0.7164, 0.4198, 0.8618], ["Rh", "1a", 0.7856, 0.5826, 0.1403], ["Rh", "1a", 0.8637, 0.7104, 0.423], ["Pt", "1a", 0.2882, 0.5737, 0.1363], ["Pt", "1a", 0.494, 0.005, 0.0047], ["Pt", "1a", 0.5733, 0.1337, 0.2926], ["Pt", "1a", 0.9291, 0.8452, 0.7162]], "relaxed_in": "r²SCAN", "starting_structure": "a calculated one from the Alexandria database"}, "values": {"filled_shells": {"Ta 5d": {"electrons_per_atom": 3.7, "centre_eV": -3.54, "lower_mark_eV": -6.1, "upper_mark_eV": -0.9}, "Rh 4d": {"electrons_per_atom": 8.2, "centre_eV": -2.85, "lower_mark_eV": -5.5, "upper_mark_eV": -0.7}, "Pt 5d": {"electrons_per_atom": 8.8, "centre_eV": -3.98, "lower_mark_eV": -6.0, "upper_mark_eV": -1.2}}, "states_at_the_fermi_level_per_eV_per_atom": 0.86, "mean_states_per_eV_per_atom_in_ranges_from_the_fermi_level": {"−1.5 to 0 eV": 1.11, "−0.3 to 0 eV": 0.93, "0 to 0.3 eV": 0.9, "0 to 1.5 eV": 0.7}, "shares_at_the_fermi_level_percent": {"Rh 4d": 67, "Pt 5d": 18, "Ta 5d": 7, "the rest": 8}, "states_at_the_fermi_level_per_eV_per_atom_of_its_element": {"Ta 5d": 0.43, "Rh 4d": 1.01, "Pt 5d": 0.55}}, "ground_state": {"method": "r²SCAN", "program": "our DFT code", "energy_above_hull_meV_per_atom": 34, "magnetic_order": "none"}, "notes_on_the_results": {"notes": ["Within 1.5 eV of the Fermi level the density of states, per eV and atom and averaged over about 0.1 eV, is highest (1.32) at the lower end of that range. Within 1.5 eV of the Fermi level it is lowest (0.44) at +1.45 eV."]}, "run_times": {"this_property": ["Our DFT code, r²SCAN single point with density of states (14 atoms, 336 k-points, 1,848-point k-mesh for the density of states): 5.3 min on 16 vCPUs (Intel Xeon)."]}}